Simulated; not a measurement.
{"formula": "Ba4Ir", "space_group": "I4_1/amd", "property": "electric field gradients and quadrupole couplings", "method": {"name": "r²SCAN", "program": "dft", "known_error": "These runs use the DFT code's usual PAW data, as the ground state did."}, "notes": ["The gradients are for atoms at rest. Vzz is the tensor's principal value of largest size. A coupling is the size of eQVzz/h, for the isotope's tabulated quadrupole moment Q (Stone, IAEA, INDC(NDS)-0833, 2021).", "Spin–orbit coupling is left out, which can move the gradients at and beside Ir. In our tests it moved some heavy elements' by next to nothing, and Bi's in Bi₂Se₃ by over half.", "The gradients are those of the magnetic state, whose order, uneven filling of the orbitals or slight distortion can give a site a gradient or an asymmetry that the structure's symmetry forbids. Where it makes a site's atoms differ, the largest is given. An NQR line leaves out the hyperfine field of that order, which would split it.", "The remaining notes are on the crystal's structure and ground state.", "r²SCAN can give a metal moments that are too large, or that the real one lacks, and can choose the wrong order."], "caution": "Some of these results are doubtful; see the notes after them.", "values": {"sites": {"Ba": {"Vzz_1e21_V_per_m2": 4.17, "asymmetry": 0.84, "isotope": "137Ba", "quadrupole_coupling_size_MHz": 23.8, "highest_NQR_line_MHz": 13.2}, "Ir": {"Vzz_1e21_V_per_m2": -20.8, "asymmetry": 0.0, "Vzz_axis": "along c", "isotope": "191Ir", "quadrupole_coupling_size_MHz": 411, "highest_NQR_line_MHz": 205}}}, "structure": {"origin_choice": 2, "cell": {"a": 9.944, "c": 9.71}, "sites": [["Ba", "16h", 0, 0.0438, 0.1918], ["Ir", "4a", 0, 0.75, 0.125]], "relaxed_in": "r²SCAN", "starting_structure": "a calculated one, made by putting other elements into a structure from the Materials Project or the Crystallography Open Database and relaxing it with the learned potential PET-OMat"}, "ground_state": {"method": "r²SCAN", "program": "dft", "energy_above_hull_meV_per_atom": 28, "magnetic_order": "ferromagnetic", "kind_of_order_is_decided_in_this_method": false}, "notes_on_the_results": {"notes": ["The gradient at Ir is less sure than the known error says.", "At Ba, a coarser mesh of k-points may change the gradient by up to a quarter, or by 0.04 × 10²¹ V/m² where it is small.", "Where the asymmetry is near 1, Vzz's sign and axis say little.", "The remaining notes are on the crystal's structure and ground state.", "The crystal lies 28 meV per atom above another structure of this formula, one from OQMD in space group Cmmm.", "The magnetic order is undecided, since no order with opposed spins was tried."]}, "run_times": {"this_property": ["r²SCAN single point with electric field gradients (10 atoms, 864 k-points, spin-polarised): 3.0 min on 16 vCPUs (Intel Xeon).", "r²SCAN single point with electric field gradients on a coarser k-mesh as a check (10 atoms, 8×8×8 k-mesh, spin-polarised): 6.2 min on 4 vCPUs (Intel Xeon).", "Together these used 72 vCPU-minutes."]}}